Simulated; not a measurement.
{"formula": "Na3OsH7", "space_group": "P4_2/mnm", "property": "infrared spectrum", "method": {"name": "r²SCAN, from the harmonic vibrations at Γ and the Born charges", "program": "dft", "known_error": "In our tests of r²SCAN on 200 measured infrared and Raman lines of 41 crystals, half of the frequencies were within 1.6% and nine in ten within 7%, soft ones worst, but no intensity was compared with a measurement."}, "notes": ["By symmetry, the optical modes are 11A1g + 9B1g + 11B2g + 13Eg, seen in Raman spectra alone; 8A2u + 19Eu, seen in infrared spectra alone; and 4A1u + 9A2g + 9B1u + 4B2u, seen in neither.", "Only a few kinds of bond are examined in naming a mode's motion, so it may also stretch others.", "The lines are at their harmonic, transverse frequencies. Stability away from Γ wasn't calculated. Intensities are areas, averaged over directions and for a mole of the formula as it's written. A relative one has the largest as 100, and is null where symmetry forbids the line. Brackets give the direction of the field that is absorbed. Only the main shares of the kinetic energy are given.", "The values leave out spin–orbit coupling.", "The remaining notes are on the crystal's structure and ground state.", "The gap in r²SCAN is typically 20 to 30% too narrow, by our tests.", "With spin–orbit coupling a gap in r²SCAN is usually too narrow, so it needn't be nearer the real one than the gap without."], "caution": "Some of these results are doubtful; see the notes after them.", "structure": {"cell": {"a": 9.504, "c": 5.251}, "sites": [["Na", "4f", 0.117, 0.117, 0], ["Na", "8i", 0.2003, 0.4669, 0], ["Os", "4g", 0.2014, 0.7986, 0], ["H", "4g", 0.3256, 0.6744, 0], ["H", "8i", 0.0684, 0.675, 0], ["H", "8j", 0.2586, 0.2586, 0.2029], ["H", "8j", 0.3972, 0.3972, 0.3033]], "relaxed_in": "r²SCAN", "starting_structure": "a calculated one from the Materials Project"}, "values": {"infrared_active_lines": 27, "strongest_line_cm-1": 1515, "its_intensity_km_per_mol": 2838, "total_intensity_km_per_mol": 6750, "highest_polar_longitudinal_frequency_cm-1": 2187, "lines": [{"frequency_cm-1": 22, "symmetry": "B1g", "relative_intensity": null, "raman_active": true, "kinetic_energy": "Os 74%, Na 24%", "motion": "shifts OsH₇ groups"}, {"frequency_cm-1": 48, "symmetry": "Eg", "relative_intensity": null, "raman_active": true, "kinetic_energy": "Os 80%, Na 16%", "motion": "shifts OsH₇ groups"}, {"frequency_cm-1": 60, "symmetry": "B1u", "relative_intensity": null, "raman_active": false, "kinetic_energy": "Os 73%, Na 23%", "motion": "shifts OsH₇ groups"}, {"frequency_cm-1": 69, "symmetry": "A1g", "relative_intensity": null, "raman_active": true, "kinetic_energy": "Os 83%", "motion": "shifts OsH₇ groups"}, {"frequency_cm-1": 79, "symmetry": "A2g", "relative_intensity": null, "raman_active": false, "kinetic_energy": "Os 61%, Na 37%", "motion": "shifts OsH₇ groups"}, {"frequency_cm-1": 82, "symmetry": "Eg", "relative_intensity": null, "raman_active": true, "kinetic_energy": "Na 90%"}, {"frequency_cm-1": 91, "symmetry": "A2u (∥ c)", "relative_intensity": 3, "raman_active": false, "kinetic_energy": "Na 78%, Os 16%"}, {"frequency_cm-1": 92, "symmetry": "Eu (⊥ c)", "relative_intensity": 0, "raman_active": false, "kinetic_energy": "Na 56%, Os 42%"}, {"frequency_cm-1": 94, "symmetry": "B1g", "relative_intensity": null, "raman_active": true, "kinetic_energy": "Na 92%"}, {"frequency_cm-1": 99, "symmetry": "A1u", "relative_intensity": null, "raman_active": false, "kinetic_energy": "Na 95%"}, {"frequency_cm-1": 107, "symmetry": "B2g", "relative_intensity": null, "raman_active": true, "kinetic_energy": "Os 69%, Na 29%", "motion": "shifts OsH₇ groups"}, {"frequency_cm-1": 113, "symmetry": "Eu (⊥ c)", "relative_intensity": 3, "raman_active": false, "kinetic_energy": "Na 62%, Os 36%"}, {"frequency_cm-1": 115, "symmetry": "B1u", "relative_intensity": null, "raman_active": false, "kinetic_energy": "Na 77%, Os 23%"}, {"frequency_cm-1": 117, "symmetry": "Eu (⊥ c)", "relative_intensity": 0, "raman_active": false, "kinetic_energy": "Na 72%, Os 27%"}, {"frequency_cm-1": 125, "symmetry": "A2g", "relative_intensity": null, "raman_active": false, "kinetic_energy": "Na 82%, Os 15%"}, {"frequency_cm-1": 126, "symmetry": "Eg", "relative_intensity": null, "raman_active": true, "kinetic_energy": "Na 93%"}, {"frequency_cm-1": 131, "symmetry": "B2u", "relative_intensity": null, "raman_active": false, "kinetic_energy": "Na 94%"}, {"frequency_cm-1": 138, "symmetry": "A2u (∥ c)", "relative_intensity": 3, "raman_active": false, "kinetic_energy": "Na 90%"}, {"frequency_cm-1": 141, "symmetry": "Eg", "relative_intensity": null, "raman_active": true, "kinetic_energy": "Na 91%"}, {"frequency_cm-1": 148, "symmetry": "B2g", "relative_intensity": null, "raman_active": true, "kinetic_energy": "Na 71%, Os 28%"}, {"frequency_cm-1": 155, "symmetry": "A2g", "relative_intensity": null, "raman_active": false, "kinetic_energy": "Na 94%"}, {"frequency_cm-1": 155, "symmetry": "B1g", "relative_intensity": null, "raman_active": true, "kinetic_energy": "Na 91%"}, {"frequency_cm-1": 160, "symmetry": "A1g", "relative_intensity": null, "raman_active": true, "kinetic_energy": "Na 92%"}, {"frequency_cm-1": 163, "symmetry": "Eu (⊥ c)", "relative_intensity": 0, "raman_active": false, "kinetic_energy": "Na 96%"}, {"frequency_cm-1": 172, "symmetry": "B1u", "relative_intensity": null, "raman_active": false, "kinetic_energy": "Na 99%"}, {"frequency_cm-1": 174, "symmetry": "A2g", "relative_intensity": null, "raman_active": false, "kinetic_energy": "Na 81%, Os 17%"}, {"frequency_cm-1": 177, "symmetry": "Eu (⊥ c)", "relative_intensity": 8, "raman_active": false, "kinetic_energy": "Na 87%"}, {"frequency_cm-1": 188, "symmetry": "B1g", "relative_intensity": null, "raman_active": true, "kinetic_energy": "Na 88%"}, {"frequency_cm-1": 196, "symmetry": "B2g", "relative_intensity": null, "raman_active": true, "kinetic_energy": "Na 99%"}, {"frequency_cm-1": 196, "symmetry": "Eu (⊥ c)", "relative_intensity": 2, "raman_active": false, "kinetic_energy": "Na 96%"}, {"frequency_cm-1": 199, "symmetry": "A1g", "relative_intensity": null, "raman_active": true, "kinetic_energy": "Na 94%"}, {"frequency_cm-1": 222, "symmetry": "A1g", "relative_intensity": null, "raman_active": true, "kinetic_energy": "Na 98%"}, {"frequency_cm-1": 227, "symmetry": "Eu (⊥ c)", "relative_intensity": 0, "raman_active": false, "kinetic_energy": "Na 97%"}, {"frequency_cm-1": 257, "symmetry": "B2g", "relative_intensity": null, "raman_active": true, "kinetic_energy": "Na 100%"}, {"frequency_cm-1": 310, "symmetry": "A1u", "relative_intensity": null, "raman_active": false, "kinetic_energy": "H 96%", "motion": "turns OsH₇ groups"}, {"frequency_cm-1": 320, "symmetry": "Eg", "relative_intensity": null, "raman_active": true, "kinetic_energy": "H 94%", "motion": "turns OsH₇ groups"}, {"frequency_cm-1": 330, "symmetry": "B2u", "relative_intensity": null, "raman_active": false, "kinetic_energy": "H 95%", "motion": "turns OsH₇ groups"}, {"frequency_cm-1": 381, "symmetry": "B1u", "relative_intensity": null, "raman_active": false, "kinetic_energy": "H 98%", "motion": "turns OsH₇ groups"}, {"frequency_cm-1": 384, "symmetry": "Eg", "relative_intensity": null, "raman_active": true, "kinetic_energy": "H 97%", "motion": "turns OsH₇ groups"}, {"frequency_cm-1": 396, "symmetry": "A2u (∥ c)", "relative_intensity": 1, "raman_active": false, "kinetic_energy": "H 93%", "motion": "turns OsH₇ groups"}, {"frequency_cm-1": 478, "symmetry": "B1g", "relative_intensity": null, "raman_active": true, "kinetic_energy": "H 97%", "motion": "turns OsH₇ groups"}, {"frequency_cm-1": 481, "symmetry": "A2g", "relative_intensity": null, "raman_active": false, "kinetic_energy": "H 97%", "motion": "turns OsH₇ groups"}, {"frequency_cm-1": 482, "symmetry": "Eu (⊥ c)", "relative_intensity": 0, "raman_active": false, "kinetic_energy": "H 96%", "motion": "turns OsH₇ groups"}, {"frequency_cm-1": 615, "symmetry": "B1g", "relative_intensity": null, "raman_active": true, "kinetic_energy": "H 99%", "motion": "bends OsH₇ groups"}, {"frequency_cm-1": 616, "symmetry": "Eu (⊥ c)", "relative_intensity": 1, "raman_active": false, "kinetic_energy": "H 98%", "motion": "bends OsH₇ groups"}, {"frequency_cm-1": 617, "symmetry": "A2g", "relative_intensity": null, "raman_active": false, "kinetic_energy": "H 97%", "motion": "bends OsH₇ groups"}, {"frequency_cm-1": 618, "symmetry": "A1u", "relative_intensity": null, "raman_active": false, "kinetic_energy": "H 100%", "motion": "bends OsH₇ groups"}, {"frequency_cm-1": 620, "symmetry": "B2u", "relative_intensity": null, "raman_active": false, "kinetic_energy": "H 100%", "motion": "bends OsH₇ groups"}, {"frequency_cm-1": 621, "symmetry": "Eg", "relative_intensity": null, "raman_active": true, "kinetic_energy": "H 99%", "motion": "bends OsH₇ groups"}, {"frequency_cm-1": 683, "symmetry": "Eg", "relative_intensity": null, "raman_active": true, "kinetic_energy": "H 99%", "motion": "bends OsH₇ groups"}, {"frequency_cm-1": 684, "symmetry": "A2u (∥ c)", "relative_intensity": 0, "raman_active": false, "kinetic_energy": "H 99%", "motion": "bends OsH₇ groups"}, {"frequency_cm-1": 684, "symmetry": "B1u", "relative_intensity": null, "raman_active": false, "kinetic_energy": "H 99%", "motion": "bends OsH₇ groups"}, {"frequency_cm-1": 757, "symmetry": "Eg", "relative_intensity": null, "raman_active": true, "kinetic_energy": "H 99%", "motion": "bends OsH₇ groups"}, {"frequency_cm-1": 767, "symmetry": "B1u", "relative_intensity": null, "raman_active": false, "kinetic_energy": "H 99%", "motion": "bends OsH₇ groups"}, {"frequency_cm-1": 768, "symmetry": "A2u (∥ c)", "relative_intensity": 7, "raman_active": false, "kinetic_energy": "H 99%", "motion": "bends OsH₇ groups"}, {"frequency_cm-1": 770, "symmetry": "B2u", "relative_intensity": null, "raman_active": false, "kinetic_energy": "H 100%", "motion": "bends OsH₇ groups"}, {"frequency_cm-1": 772, "symmetry": "A1u", "relative_intensity": null, "raman_active": false, "kinetic_energy": "H 100%", "motion": "bends OsH₇ groups"}, {"frequency_cm-1": 772, "symmetry": "Eg", "relative_intensity": null, "raman_active": true, "kinetic_energy": "H 100%", "motion": "bends OsH₇ groups"}, {"frequency_cm-1": 789, "symmetry": "Eu (⊥ c)", "relative_intensity": 0, "raman_active": false, "kinetic_energy": "H 99%", "motion": "bends OsH₇ groups"}, {"frequency_cm-1": 789, "symmetry": "B2g", "relative_intensity": null, "raman_active": true, "kinetic_energy": "H 99%", "motion": "bends OsH₇ groups"}, {"frequency_cm-1": 791, "symmetry": "A1g", "relative_intensity": null, "raman_active": true, "kinetic_energy": "H 99%", "motion": "bends OsH₇ groups"}, {"frequency_cm-1": 829, "symmetry": "A1g", "relative_intensity": null, "raman_active": true, "kinetic_energy": "H 98%", "motion": "bends OsH₇ groups"}, {"frequency_cm-1": 834, "symmetry": "Eu (⊥ c)", "relative_intensity": 8, "raman_active": false, "kinetic_energy": "H 99%", "motion": "bends OsH₇ groups"}, {"frequency_cm-1": 842, "symmetry": "A2g", "relative_intensity": null, "raman_active": false, "kinetic_energy": "H 99%", "motion": "bends OsH₇ groups"}, {"frequency_cm-1": 843, "symmetry": "Eu (⊥ c)", "relative_intensity": 0, "raman_active": false, "kinetic_energy": "H 99%", "motion": "bends OsH₇ groups"}, {"frequency_cm-1": 844, "symmetry": "B1g", "relative_intensity": null, "raman_active": true, "kinetic_energy": "H 99%", "motion": "bends OsH₇ groups"}, {"frequency_cm-1": 856, "symmetry": "B2g", "relative_intensity": null, "raman_active": true, "kinetic_energy": "H 99%", "motion": "bends OsH₇ groups"}, {"frequency_cm-1": 871, "symmetry": "B1g", "relative_intensity": null, "raman_active": true, "kinetic_energy": "H 98%", "motion": "bends OsH₇ groups"}, {"frequency_cm-1": 878, "symmetry": "Eu (⊥ c)", "relative_intensity": 6, "raman_active": false, "kinetic_energy": "H 98%", "motion": "bends OsH₇ groups"}, {"frequency_cm-1": 885, "symmetry": "A2g", "relative_intensity": null, "raman_active": false, "kinetic_energy": "H 98%", "motion": "bends OsH₇ groups"}, {"frequency_cm-1": 1050, "symmetry": "Eg", "relative_intensity": null, "raman_active": true, "kinetic_energy": "H 100%", "motion": "bends OsH₇ groups"}, {"frequency_cm-1": 1051, "symmetry": "A2u (∥ c)", "relative_intensity": 0, "raman_active": false, "kinetic_energy": "H 100%", "motion": "bends OsH₇ groups"}, {"frequency_cm-1": 1051, "symmetry": "B1u", "relative_intensity": null, "raman_active": false, "kinetic_energy": "H 100%", "motion": "bends OsH₇ groups"}, {"frequency_cm-1": 1069, "symmetry": "Eu (⊥ c)", "relative_intensity": 0, "raman_active": false, "kinetic_energy": "H 100%", "motion": "bends OsH₇ groups"}, {"frequency_cm-1": 1072, "symmetry": "A1g", "relative_intensity": null, "raman_active": true, "kinetic_energy": "H 100%", "motion": "bends OsH₇ groups"}, {"frequency_cm-1": 1074, "symmetry": "B2g", "relative_intensity": null, "raman_active": true, "kinetic_energy": "H 100%", "motion": "bends OsH₇ groups"}, {"frequency_cm-1": 1515, "symmetry": "Eu (⊥ c)", "relative_intensity": 100, "raman_active": false, "kinetic_energy": "H 99%", "motion": "stretches Os–H antisymmetrically"}, {"frequency_cm-1": 1518, "symmetry": "B1g", "relative_intensity": null, "raman_active": true, "kinetic_energy": "H 99%", "motion": "stretches Os–H antisymmetrically"}, {"frequency_cm-1": 1605, "symmetry": "A2g", "relative_intensity": null, "raman_active": false, "kinetic_energy": "H 99%", "motion": "stretches Os–H antisymmetrically"}, {"frequency_cm-1": 1850, "symmetry": "Eu (⊥ c)", "relative_intensity": 3, "raman_active": false, "kinetic_energy": "H 100%", "motion": "stretches Os–H antisymmetrically"}, {"frequency_cm-1": 1857, "symmetry": "B2g", "relative_intensity": null, "raman_active": true, "kinetic_energy": "H 100%", "motion": "stretches Os–H"}, {"frequency_cm-1": 1861, "symmetry": "A1g", "relative_intensity": null, "raman_active": true, "kinetic_energy": "H 100%", "motion": "stretches Os–H"}, {"frequency_cm-1": 1867, "symmetry": "Eg", "relative_intensity": null, "raman_active": true, "kinetic_energy": "H 99%", "motion": "stretches Os–H antisymmetrically"}, {"frequency_cm-1": 1868, "symmetry": "A1g", "relative_intensity": null, "raman_active": true, "kinetic_energy": "H 98%", "motion": "stretches Os–H antisymmetrically"}, {"frequency_cm-1": 1870, "symmetry": "Eu (⊥ c)", "relative_intensity": 37, "raman_active": false, "kinetic_energy": "H 99%", "motion": "stretches Os–H antisymmetrically"}, {"frequency_cm-1": 1893, "symmetry": "A2u (∥ c)", "relative_intensity": 36, "raman_active": false, "kinetic_energy": "H 99%", "motion": "stretches Os–H antisymmetrically"}, {"frequency_cm-1": 1897, "symmetry": "B1u", "relative_intensity": null, "raman_active": false, "kinetic_energy": "H 99%", "motion": "stretches Os–H antisymmetrically"}, {"frequency_cm-1": 1922, "symmetry": "B2g", "relative_intensity": null, "raman_active": true, "kinetic_energy": "H 99%", "motion": "stretches Os–H antisymmetrically"}, {"frequency_cm-1": 2001, "symmetry": "B2g", "relative_intensity": null, "raman_active": true, "kinetic_energy": "H 100%", "motion": "stretches Os–H"}, {"frequency_cm-1": 2003, "symmetry": "Eu (⊥ c)", "relative_intensity": 0, "raman_active": false, "kinetic_energy": "H 100%", "motion": "stretches Os–H"}, {"frequency_cm-1": 2014, "symmetry": "A1g", "relative_intensity": null, "raman_active": true, "kinetic_energy": "H 100%", "motion": "stretches Os–H"}, {"frequency_cm-1": 2054, "symmetry": "Eg", "relative_intensity": null, "raman_active": true, "kinetic_energy": "H 99%", "motion": "stretches Os–H antisymmetrically"}, {"frequency_cm-1": 2056, "symmetry": "B1u", "relative_intensity": null, "raman_active": false, "kinetic_energy": "H 100%", "motion": "stretches Os–H antisymmetrically"}, {"frequency_cm-1": 2057, "symmetry": "A2u (∥ c)", "relative_intensity": 14, "raman_active": false, "kinetic_energy": "H 100%", "motion": "stretches Os–H antisymmetrically"}, {"frequency_cm-1": 2186, "symmetry": "A1g", "relative_intensity": null, "raman_active": true, "kinetic_energy": "H 100%", "motion": "stretches Os–H"}, {"frequency_cm-1": 2187, "symmetry": "Eu (⊥ c)", "relative_intensity": 0, "raman_active": false, "kinetic_energy": "H 100%", "motion": "stretches Os–H"}, {"frequency_cm-1": 2188, "symmetry": "B2g", "relative_intensity": null, "raman_active": true, "kinetic_energy": "H 100%", "motion": "stretches Os–H"}]}, "ground_state": {"method": "r²SCAN", "program": "dft", "energy_above_hull_meV_per_atom": 0, "magnetic_order": "none"}, "notes_on_the_results": {"notes": ["The Born charges, as means over directions and each element's atoms, are 1.04 for Na, −1.74 for Os and −0.20 for H. A line's dipole needn't follow from the mean Born charges, since their principal values run from −1.22 to 0.22 for H.", "The lowest vibration at Γ, at 22 cm⁻¹, is too near zero to tell whether the crystal would distort."]}, "run_times": {"this_property": ["r²SCAN DFPT Γ-point phonons, permittivity and Born charges with their ground state (44 atoms, 24 k-points, further k-points of its own for the field's response): 40 s on 16 vCPUs (AMD EPYC)."]}}